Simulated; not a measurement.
{"formula": "YbAuGaAl2", "space_group": "I4mm", "property": "plasma frequency and Fermi velocity", "method": {"name": "r²SCAN", "program": "The DFT code and BoltzTraP2 26.3.1", "known_error": "In our tests on 28 metals, its plasma frequencies missed the measured ones by 13% in the median and were mostly too high, most of all in the magnets Fe and FeSn, at 1.7 and 2.6 times the measured."}, "notes": ["BoltzTraP2 interpolated the bands from 525 irreducible k-points. The sums over the Fermi surface are at 300 K, without spin–orbit coupling. The plasma frequency is Drude's, unscreened. All electrons are taken to have one mean free path λ, which isn't calculated. Correlations that make electrons heavier are left out.", "The remaining notes are on the crystal's structure and ground state.", "r²SCAN binds trivalent Yb too weakly, by about 0.6 eV for each Yb atom beyond its usual error, and divalent YbCl₂ by 0.4, in our tests against measurement. It also puts Yb's filled 4f levels too high, which narrows the gap of a compound of divalent Yb or closes it."], "caution": "The crystal's structure or ground state is in some doubt; see the notes after the results.", "values": {"plasma_frequency_eV": 4.63, "rms_fermi_velocity_1e5_m_per_s": 5.84, "resistivity_times_mean_free_path_1e-16_ohm_m2": 13.9}, "structure": {"cell": {"a": 4.117, "c": 11.371}, "sites": [["Yb", "2a", 0, 0, 0], ["Au", "2a", 0, 0, 0.3802], ["Ga", "2a", 0, 0, 0.6029], ["Al", "4b", 0, 0.5, 0.2447]], "relaxed_in": "r²SCAN", "starting_structure": "a calculated one from the Open Quantum Materials Database"}, "ground_state": {"method": "r²SCAN", "program": "dft", "energy_above_hull_meV_per_atom": 0, "magnetic_order": "none"}, "notes_on_the_results": {"notes": ["On their own k-mesh, these sums have 0.46 states per eV and atom at the Fermi level.", "The resistivity times λ is 14.3 × 10⁻¹⁶ Ω m² in the ab plane and 13.2 along c, with a harmonic mean of 13.9.", "The remaining notes are on the crystal's structure and ground state.", "Spin–orbit coupling takes the ground state's density of states at the Fermi level from 0.50 to 1.21 per eV per atom. So large a change may come from a sharp peak, and is then unreliable."]}, "run_times": {"this_property": ["r²SCAN single point with band energies, 4 runs (5 atoms, 512 k-points): from 8 s (bands at 87 k-points) to 16 s (bands at 320 k-points) on 4 vCPUs (AMD EPYC), summing to 51 s.", "r²SCAN single point with band energies (5 atoms, 512 k-points, bands at 525 k-points): 13 s on 16 vCPUs (Intel Xeon).", "BoltzTraP2, band interpolation and Boltzmann transport, 3 runs (5 atoms, 10 bands): from 12 s (87 irreducible k-points) to 15 s (525 irreducible k-points) on 4 vCPUs (AMD EPYC), summing to 39 s.", "Together these used 9.5 vCPU-minutes."]}}